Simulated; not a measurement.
{"formula": "Ni2InO4", "space_group": "Fd-3m", "property": "band gap", "method": {"name": "HSE06, without phonons or spin–orbit coupling", "program": "dft", "known_error": "In our tests HSE06 and r²SCAN disagreed on which magnets are half-metals, as on Co₂MnSi and Co₂FeSi, and we have no test of one spin's gap against measurement."}, "notes": ["HSE06 exaggerates a metal's splitting of the spins, and can make a half-metal of one that really has no such gap, or no moments.", "The calculation keeps the crystal's symmetry, so it could miss a gap that needs orbitals or charges to order, or atoms to pair.", "The remaining notes are on the crystal's structure and ground state.", "r²SCAN+U can choose the wrong magnetic order, or give one to a crystal that really has none."], "caution": "The crystal's structure or ground state is in some doubt; see the notes after the results.", "values": {"band_gap_eV": 0.0, "gap_of_one_spin_eV": 3.83, "sizes_of_the_largest_moments_within_atomic_spheres_μB": {"Ni": 1.47}}, "structure": {"origin_choice": 2, "cell": {"a": 8.528}, "sites": [["Ni", "16c", 0, 0, 0], ["In", "8b", 0.375, 0.375, 0.375], ["O", "32e", 0.2357, 0.2357, 0.2357]], "relaxed_in": "r²SCAN+U (U = 2.4 eV on Ni)", "starting_structure": "a calculated one from the Open Quantum Materials Database"}, "ground_state": {"method": "r²SCAN+U", "program": "dft", "energy_above_hull_meV_per_atom": 63, "band_gap_eV": 0.0, "magnetic_order": "ferromagnetic"}, "notes_on_the_results": {"notes": ["It is a half-metal in HSE06: the minority spin has a gap of 3.83 eV, with the Fermi level about 1.4 eV above the gap's lower edge.", "In r²SCAN+U it is a half-metal too.", "The remaining notes are on the crystal's structure and ground state.", "The crystal comes out as a metal with its U, which suits insulators: a U favours moments, and an order of charges or orbitals that would open a gap can be missed."]}, "run_times": {"this_property": ["HSE06 single point with band energies, 2 runs (14 atoms, 5×5×5 k-mesh, bands at 7 k-points, spin-polarised): 3.5 to 3.7 min each on 16 vCPUs (AMD EPYC).", "PBEsol+U single point, 2 runs (14 atoms, 16 k-points, spin-polarised): 9 to 11 s each on 4 vCPUs (AMD EPYC).", "PBEsol+U search for the lowest filling of the orbitals (14 atoms, 16 k-points, spin-polarised, light settings): 7 s on 4 vCPUs (AMD EPYC).", "Together these used 1.9 vCPU-hours."]}}